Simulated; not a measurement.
{"step": "MoCp2Cl2* → MoCpCl2* + (Cp)*", "covered_by": "NH*, 16 in the cell, or 9.1 a nm²", "abbreviations": {"Cp": "cyclopentadienyl, C5H5"}, "face": "Mo(110)", "about": "Part of a network of reactions for the thermal atomic layer deposition of Mo on itself. The slab was cut from the crystal at rev-vdW-DF2's lattice (a = 3.149 Å), and is 6.7 Å thick, with its lowest 50% of atoms held. In rev-vdW-DF2's tests of this slab with Cl, CO and an adatom, a finer k-mesh than the energies' moved an energy of adsorption by up to 0.03 eV (1.5%), a wider cell (where the site was the same) by 0.02 eV (0.8%), and more held layers by 0.02 eV (0.9%), where the percentages are of those energies' mean size. ", "method": "Plane-wave PAW DFT in our DFT code. rev-vdW-DF2 made the structures and vibrations, from starts that learned potentials proposed, and r²SCAN+rVV10, optB88-vdW and RPBE are single points on those structures. optB88-vdW is close kin to rev-vdW-DF2, so their agreement shows little. RPBE has no dispersion, so it binds large fragments too weakly, to the slab and to each other. A star marks what is adsorbed. Energies are electronic, with no zero-point energy unless they say so. PET-MAD ran with D3 dispersion. The slab is Mo100, with its lowest 50 atoms held, in a cell of 1.75 nm² by 27.5 Å, with a dipole correction. Its k-mesh is 2×2 shifted for structures and 3×3 for energies, which are extrapolated from a Gaussian smearing of 0.2 eV. Each energy had a search for lower electronic states. rev-vdW-DF2's also tested for a magnet, and the other methods have spin only where it found one. In a bond or a structure the slab's atoms are marked (s) and the layer's (l), and z is from the slab's highest atom under the layer alone. Atoms count as bonded within 1.22 times the sum of their covalent radii plus 0.1 Å, and hollows of different stacking aren't told apart. Wavenumbers are with the slab held still, so by the reduced mass the stretch of a bond to one of its atoms is too low, by up to about half where that atom is much the lighter. The layer is held still too, so the stretch of a heavy atom's bond to one of its light atoms can be several times too low. The layer's copies are spectators, and whatever the equation names is added to them. Every structure has that same count, which stay whole on the slab but are arranged anew, and its energy is taken against the layer alone, as its own search arranged it, which needn't be the lowest way. What is added can squeeze the spectators into the rest of a small cell, which can cost more than on a wide face at this coverage. Only a metal atom that is added, bare or in a complex, may bond to spectators, and not if one of its ligands is their like. Any other bond to one counts as another species, and so as another step. Whether such a layer would form, or last at a process's temperature, isn't tested here. Each reactant and product is at its lowest found, in a cell of its own with the whole layer. But MoCp2Cl2* was sought by landing the free molecule, so a lower form may lie behind a barrier. A path may pass through such a form, and the values still count from the given one.", "the_layer_alone_in_rev-vdW-DF2": {"copies_by_their_bonds": {"N to 3 Mo": 11, "N to 4 Mo": 5}}, "search": "The learned potential PET-MAD began 32 scans, tried tops in 80 further arrangements of the spectators, and refined the lowest. DFT tried 3 of its lowest paths, and a lower one may exist. Moves between sites, of the spectators too, are taken to be faster than the step.", "known_errors": ["Against 15 barriers of small molecules on Ru, Rh, Ir and NiAl, derived from measurements (three are those of functionals that match molecular beams, one of them RPBE), the mean absolute error was 0.41 eV (46% of the mean size) in rev-vdW-DF2, 0.50 (55%) in r²SCAN+rVV10, 0.35 (39%) in optB88-vdW and 0.16 (18%) in RPBE. On average rev-vdW-DF2 put the 7 from the gas 0.56 eV (77%) too low, the 5 splittings on the surface 0.29 eV (31%) too low and the 3 recombinations 0.28 eV (22%) too high. In rev-vdW-DF2, 29 differences between them of over 0.2 eV (0.87 on average) were 58% off, and 86% had the right sign. So rev-vdW-DF2 missed our pass mark (0.2 eV and 25%, with differences under 50% off and 85% right in sign). RPBE met it. Trends between faces are barely tested. No measured case had a halogen, a precursor or a large ligand, or was on Mo or a silicide.", "In all 26 whole reactions that were checked against tabulated enthalpies (of metal halides, carbonyls and RuO₄), all four methods put the way from the gaseous precursor to the film too far uphill, by a mean 1.6 to 1.9 eV a molecule (47% to 57% of the mean size). Their spread doesn't show this error, and how it's shared among the steps is unknown.", "That check is of clean faces. Among spectators only two values were checked, water's binding among O on Ru and CO's barrier to burning among O on Rh (with 0.44 of a layer, against the measured 0.5), and the mean absolute error was 0.18 eV (20% of the mean size) in rev-vdW-DF2, 0.33 (37%) in r²SCAN+rVV10, 0.18 (21%) in optB88-vdW and 0.27 (30%) in RPBE. These are too few for a pass.", "A lower arrangement may exist. A fragment that is no step's reactant has seldom had such a start.", "Of 161 random states and tops on covered faces, a search twice as long from another seed found one lower by over 0.1 eV for 29 (18%), by 1.12 eV at most, and only a higher one for 25. It found one for 1 of the 2 that had none.", "In 14 random cases with no spin in the narrower cells, VASP's r²SCAN+rVV10 gave the saddles' heights over their two ends within 0.008 eV of this program's on average (1.0% of their mean size), and 0.04 eV at worst."], "outcome": "On the lowest proposed path DFT couldn't converge this step's saddle, so the barrier is only an estimate, which may be too high or too low. The top is no stationary point: DFT relaxed it with its reacting coordinates held where PET-MAD's path was highest, and with springs on any other bond within the adsorbate that was about to part. ", "in_rev-vdW-DF2": {"apart": {"MoCp2Cl2*": "Cl to 3 Mo; Cl to 2 Mo"}, "at_the_top": {"bonds_to_the_slab_Å": {"C2–Mo(s)": [2.38, 2.41], "C4–Mo(s)": [2.33, 2.52], "C6–Mo(s)": [2.43, 2.52], "C8–Mo(s)": [2.24], "C10–Mo(s)": [2.46, 2.5], "Cl22–Mo(s)": [2.55, 2.68, 2.71]}, "own_bonds_Å": {"C2–C4": 1.52, "C4–C6": 1.48, "C6–C8": 1.44, "C2–C10": 1.48, "C8–C10": 1.44, "Mo1–C12": 2.19, "Mo1–C14": 2.29, "C12–C14": 1.43, "Mo1–C16": 2.32, "C14–C16": 1.42, "Mo1–C18": 2.29, "C16–C18": 1.42, "Mo1–C20": 2.18, "C12–C20": 1.45, "C18–C20": 1.45, "Mo1–Cl22": 2.52, "Mo1–Cl23": 2.4}, "bader_charge_e": -1.63, "bader_charges_e": {"Mo1": 1.19, "C2": -0.26, "C4": -0.26, "C6": -0.26, "C8": -0.21, "C10": -0.23, "C12": -0.15, "C14": -0.13, "C16": -0.12, "C18": -0.17, "C20": -0.16, "Cl22": -0.63, "Cl23": -0.65}, "work_function_eV": {"the_layer_alone": 3.08, "with_it": 3.46}, "moment_of_the_cell_μB": 1.99, "to_the_nearest_spectators_Å": ["Cl23–H(l) 2.40", "H19–H(l) 2.51", "H11–N(l) 2.67"]}}, "notes": ["MoCp2Cl2* is bound differently on the clean face (Mo to 1 Mo; C to 2 Mo (×2); C to 1 Mo (×3); H to 1 Mo; Cl to 2 Mo; Cl to 1 Mo), so the two faces' values are of unlike states.", "The clean face's top is no saddle.", "In RPBE the reactant lies above the free molecule at this structure, so barriers and rates from that state mean little there."], "doubts": ["The barrier to getting through the layer from the gas has no estimate here, and may be what limits this step.", "Some of these results are doubtful; see the notes after them."], "notes_on_the_results": {"doubts": ["In rev-vdW-DF2 1 of 6 starts of MoCp2Cl2* didn't stay as they were. The lowest of those became MoH(cyclo[CCHCHCHCH])CpCl2*, 0.14 eV below the given state, which may be short-lived.", "In rev-vdW-DF2 1 of 5 starts of MoCp2Cl2* on the clean face didn't stay as they were. The lowest of those became Mo(cyclo[CCHCHCHCH])CpCl* + Cl* + H*, 3.15 eV below the given state, which may be short-lived.", "On PET-MAD 28 of 64 starts of MoCp2Cl2* on the clean face broke up, so it may split as it lands. Its state is only the lowest that stayed whole."]}, "run_times": ["a search for a fragment's layers with the learned potential PET-MAD (158 atoms): 1,638 s on 16 vCPUs (AMD EPYC).", "anneals by molecular dynamics, and relaxations with a learned potential, and not DFT (132 atoms): 91 s on one shared H100.", "relaxations with a learned potential, and not DFT (132 atoms): 2 s on one shared H100.", "rev-vdW-DF2 relaxation of a slab in our DFT code, 5 runs (132 atoms): 108 to 189 s each on 16 vCPUs (AMD EPYC, Intel Xeon).", "rev-vdW-DF2 single point on a slab in our DFT code, with a search for lower electronic states, 2 runs (132 atoms): 95 to 400 s each on 16 vCPUs (AMD EPYC).", "a search for a fragment's poses with the learned potential PET-MAD (123 atoms): 696 s on 16 vCPUs (AMD EPYC).", "a search for a step's saddles with the learned potential PET-MAD, 2 runs (123 to 155 atoms): 4,347 to 6,213 s each on 16 vCPUs (AMD EPYC, Intel Xeon).", "a search for a fragment's poses among spectators with the learned potential PET-MAD (155 atoms): 644 s on 16 vCPUs (AMD EPYC).", "rev-vdW-DF2 search for a saddle and its ends in our DFT code, with the learned potential PET-MAD choosing the steps (155 atoms): 18,169 s on 16 vCPUs (AMD EPYC).", "a run of our DFT code that needed more memory (132 atoms): 400 s on 16 vCPUs (AMD EPYC).", "rev-vdW-DF2 single point on a slab in our DFT code, with a search for lower electronic states, 2 runs (132 to 155 atoms): 460 to 517 s each on 32 vCPUs (AMD EPYC, Intel Xeon).", "r²SCAN+rVV10 single point on a slab in our DFT code, with a search for lower electronic states (132 atoms): 609 s on 16 vCPUs (AMD EPYC).", "optB88-vdW single point on a slab in our DFT code, with a search for lower electronic states (132 atoms): 213 s on 16 vCPUs (AMD EPYC).", "RPBE single point on a slab in our DFT code, with a search for lower electronic states (132 atoms): 140 s on 16 vCPUs (AMD EPYC).", "r²SCAN+rVV10 single point on a slab in our DFT code, with a search for lower electronic states (155 atoms): 441 s on 32 vCPUs (AMD EPYC).", "optB88-vdW single point on a slab in our DFT code, with a search for lower electronic states (155 atoms): 214 s on 32 vCPUs (AMD EPYC).", "RPBE single point on a slab in our DFT code, with a search for lower electronic states (155 atoms): 224 s on 32 vCPUs (AMD EPYC).", "rev-vdW-DF2 force constants of an adsorbate by finite differences in our DFT code, 4 runs (155 atoms): 3,469 to 9,743 s each on 16 vCPUs (Intel Xeon)."]}